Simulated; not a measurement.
{"film": "amorphous InGaZnO₄ (cooled at 3 K/ps)", "defect": "an oxygen vacancy", "method": "Plane-wave PAW DFT in VASP 6.6.1, with the potentials In_d, Ga_d_GW, Zn, O and H, at 450 eV, in a periodic amorphous cell of about 72 metal atoms, made self-consistent at the one k-point (¼, ¼, ¼). Each run begins with a rough one in PBEsol, which in a charged cell gives a BRMIX warning, as it starts from neutral atoms. Every run is a single point at a structure that r²SCAN relaxed in our DFT code, in a cell that a learned potential had quenched. A defect's structure is a minimum from a search about one site. It needn't be the lowest there, nor its charge the stable one. The cell has one defect for about 100 O, and a uniform background cancels any charge. Its O are matched to the perfect film's by the least movement, which also names any vacant site, and a distance from the defect is from the nearest of that site and its H. The O K edge is the absorption of X-rays by one O's 1s electron, in the dipole approximation, as the mean of three polarisations. The cell is made self-consistent, without spin, with a whole 1s electron or half of one taken from that O and from the cell, in the meta-GGA r²SCAN or LAK. With that density held, the empty levels are found at four special k-points. A line's energy is its level, plus the cost in total energy of the whole hole in the same functional, plus one constant for each method, which puts crystalline ZnO's highest peak at 537.6 eV, the median of seven published spectra, which span 1.1 eV. Lines are Gaussians, 1 eV wide at half height, and there are no vibrations or excitations of a second electron. Everything is for 528 to 548 eV. The edge is where the cross-section first reaches 0.25 Mb, the mean energy is weighted by it, and a peak is a maximum that stands out by 3% of the highest. An initial-state shift is the depth of r²SCAN's 1s level with no hole, less the mean in the perfect cell. For that, the levels of the half of the atoms that lie furthest from the defect are aligned with the perfect cell's. The O is the hydroxyl's, or at a vacancy the one within 4 Å whose level the vacancy changes most, up or down. It's compared with the O at the same site of the perfect film. A film's spectrum would be the mean over all its O. The initial-state shifts aren't corrected for the charged defect's periodic images or background. In, Ga and Zn count as bonded to O within 2.65, 2.35 and 2.5 Å, and to H within 2.45, 2.2 and 2.25, and H to O within 1.3.", "film's_making": "The film is modelled by 8 cubic, periodic and stoichiometric cells of 168 atoms, with no surface and no hydrogen of their own. A learned potential cooled each from a melt, at 3 K/ps from 1,900 to 700 K, at no pressure. r²SCAN relaxed the cells to zero pressure, though a cube keeps a shear stress of about 1 GPa, and aged them: it put a vacancy (neutral, and +2) or a proton at each O, or a hydride beside each metal atom, relaxed, undid that and relaxed again, and kept any form that was over 0.04 eV lower with no O–O or metal–metal bond. A wider search can still find lower ones. A sputtered or ALD film isn't made so, and its structure may differ.", "known_errors": "At three sites in r²SCAN with a whole hole, a 3×3×3 mesh in place of the four k-points changed the cross-section by 1% on average, and moved the edge and peaks by at most 0.1 eV, though a faint peak can come or go. No larger cell was tried, and no second code has repeated a spectrum.", "lab_check": "Six measured peaks of crystalline β-Ga₂O₃, In₂O₃ and Mg(OH)₂ were compared with our nearest ones. On the scale that we had fixed beforehand, from the highest peaks of ZnO and MgO, r²SCAN's with a whole hole were 1.0 eV off on average, or 30% of the peaks' spacing, which misses our bar of 15%. That matched different peaks of MgO, so after seeing the spectra we set the scale here on ZnO alone. On it the miss is 0.5 eV (15%) with a whole hole in either functional, which is no fresh test. Half a hole does as well on the oxides, but gives no separate first peak in the hydroxide. The heights weren't checked, and we found no measured spectrum of a film like these or of a defect.", "series": "O K edges: oxygen vacancies in amorphous InGaZnO₄ (cooled at 3 K/ps)", "cell": {"name": "cell 2, site 92", "atoms_with_no_defect": "In24 Ga24 Zn24 O96", "side_Å": 12.95, "film's_density_g/cm³": 5.88}, "charge": "+2", "metals_about_the_vacant_site_in_the_perfect_film": "In2Zn", "atoms_within_4_Å_of_the_defect_or_described_below,_by_their_numbers_in_this_cell,_xyz_in_Å": "the vacant site: 0.00 0.00 0.00; In 0: -1.15 -0.43 1.80; O 147: 0.98 0.94 -2.01; O 83: 0.14 1.43 2.04; Zn 56: -0.32 2.43 0.46; O 142: -2.19 -1.58 0.39; Ga 25: 2.36 1.49 -0.94; O 87: -2.66 0.94 1.18; O 107: 3.08 0.19 0.27; O 115: 0.40 -1.08 3.01; O 139: -1.75 2.73 -0.75; O 72: 1.55 2.97 -0.06; In 23: 0.89 -0.93 -3.11; O 86: 2.14 -1.88 -1.84; Zn 48: 1.52 0.51 3.07; Ga 45: 3.04 -1.65 -0.28; Ga 44: -3.50 -0.25 -0.02; O 96: -1.01 -1.59 -3.35; O 109: 2.56 -2.71 1.11; O 155: -0.49 -3.88 -0.10; O 85: -3.44 -0.32 -1.83", "O": "atom 83", "is": "the most changed O within 4 Å", "neighbours_(and_how_many_O_each_metal_has)": "Zn at 1.92 Å (4 O), Zn at 1.96 Å (4 O), In at 2.27 Å (5 O), In at 2.27 Å (6 O)", "from_the_defect_Å": 2.49, "in_the_perfect_film": "Zn at 1.91 Å (4 O), Zn at 1.97 Å (4 O), In at 2.08 Å (5 O), In at 2.56 Å (6 O)", "moved_from_there_Å": 0.26, "initial-state_shift_in_r²SCAN_eV": 0.57, "of_which_the_change_from_the_perfect_film_eV": 0.88, "absorption_in_the_perfect_film": {"cross-section_in_Mb_at_every_0.5_eV_from_528_eV": {"r²SCAN, whole hole": "0.00 0.00 0.00 0.00 0.01 0.05 0.14 0.31 0.55 0.73 0.83 0.83 0.79 0.79 0.77 0.70 0.59 0.55 0.58 0.61 0.62 0.63 0.57 0.45 0.40 0.46 0.59 0.67 0.66 0.58 0.50 0.46 0.45 0.45 0.42 0.37 0.36 0.37 0.38 0.38 0.37", "r²SCAN, half a hole": "0.00 0.00 0.00 0.01 0.02 0.07 0.17 0.35 0.56 0.75 0.83 0.82 0.86 0.94 0.93 0.82 0.71 0.68 0.68 0.71 0.76 0.75 0.62 0.48 0.45 0.54 0.69 0.79 0.79 0.71 0.64 0.60 0.58 0.54 0.47 0.44 0.43 0.44 0.43 0.43 0.42", "LAK, whole hole": "0.00 0.00 0.00 0.00 0.02 0.06 0.16 0.33 0.56 0.74 0.83 0.82 0.79 0.79 0.74 0.64 0.54 0.52 0.57 0.58 0.59 0.60 0.53 0.43 0.39 0.45 0.57 0.64 0.63 0.56 0.49 0.45 0.45 0.45 0.41 0.36 0.36 0.37 0.37 0.36 0.36"}, "peaks_in_eV_(and_Mb)": {"r²SCAN, whole hole": "533.2 (0.84), 538.4 (0.63), 541.6 (0.68)", "r²SCAN, half a hole": "534.7 (0.95), 538.2 (0.77), 541.7 (0.81)", "LAK, whole hole": "533.1 (0.84), 538.3 (0.61), 541.6 (0.64)"}, "edge_eV": {"r²SCAN, whole hole": 531.36, "r²SCAN, half a hole": 531.25, "LAK, whole hole": 531.3}, "mean_energy_eV": {"r²SCAN, whole hole": 538.69, "r²SCAN, half a hole": 538.83, "LAK, whole hole": 538.64}}, "absorption_with_the_defect": {"cross-section_in_Mb_at_every_0.5_eV_from_528_eV": {"r²SCAN, whole hole": "0.00 0.00 0.00 0.00 0.00 0.01 0.05 0.28 0.81 0.98 0.82 0.78 0.70 0.73 0.79 0.74 0.65 0.56 0.51 0.52 0.55 0.58 0.64 0.60 0.49 0.40 0.45 0.56 0.64 0.64 0.58 0.47 0.40 0.38 0.39 0.38 0.36 0.35 0.37 0.39 0.40", "r²SCAN, half a hole": "0.00 0.00 0.00 0.00 0.00 0.02 0.10 0.35 0.76 1.01 0.99 0.82 0.74 0.86 0.93 0.89 0.79 0.68 0.61 0.60 0.64 0.74 0.75 0.65 0.50 0.47 0.55 0.68 0.78 0.79 0.69 0.57 0.50 0.48 0.47 0.44 0.42 0.42 0.43 0.44 0.45", "LAK, whole hole": "0.00 0.00 0.00 0.00 0.00 0.02 0.10 0.41 0.87 0.87 0.78 0.76 0.69 0.73 0.78 0.69 0.60 0.52 0.47 0.50 0.53 0.56 0.60 0.56 0.46 0.39 0.44 0.55 0.61 0.61 0.56 0.46 0.40 0.38 0.38 0.37 0.35 0.35 0.37 0.39 0.40"}, "peaks_in_eV_(and_Mb)": {"r²SCAN, whole hole": "532.3 (1.00), 535.0 (0.79), 539.0 (0.64), 542.2 (0.65)", "r²SCAN, half a hole": "532.7 (1.02), 535.0 (0.93), 538.8 (0.76), 542.3 (0.80)", "LAK, whole hole": "532.2 (0.93), 534.9 (0.78), 539.0 (0.60), 542.2 (0.62)"}, "edge_eV": {"r²SCAN, whole hole": 531.46, "r²SCAN, half a hole": 531.35, "LAK, whole hole": 531.31}, "mean_energy_eV": {"r²SCAN, whole hole": 538.58, "r²SCAN, half a hole": 538.7, "LAK, whole hole": 538.52}}, "change_from_the_perfect_film_eV": {"edge": {"r²SCAN, whole hole": 0.09, "r²SCAN, half a hole": 0.11, "LAK, whole hole": 0.0}, "mean energy": {"r²SCAN, whole hole": -0.1, "r²SCAN, half a hole": -0.13, "LAK, whole hole": -0.11}}, "run_times": ["r²SCAN ground state, with core levels and field gradients, in VASP, 2 runs (167 to 168 atoms): 451 to 777 s each on 16 vCPUs (AMD EPYC, Intel Xeon).", "r²SCAN single point with a core hole, and its absorption at that density, in VASP, 2 runs (167 to 168 atoms): 2,198 to 2,271 s each on 16 vCPUs (AMD EPYC).", "r²SCAN single point with half a core hole, and its absorption at that density, in VASP, 2 runs (167 to 168 atoms): 1,612 s each on 16 vCPUs (Intel Xeon).", "LAK single point with a core hole, and its absorption at that density, in VASP, 2 runs (167 to 168 atoms): 1,545 to 2,263 s each on 16 vCPUs (AMD EPYC, Intel Xeon).", "LAK ground state, with core levels and field gradients, in VASP, 2 runs (167 to 168 atoms): 715 to 940 s each on 16 vCPUs (AMD EPYC, Intel Xeon)."]}